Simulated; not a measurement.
{"material": "Im-3m Li(111) on Fm-3m NiSi₂(111)", "family": "joints between two conductors", "design": {"substrate": "NiSi2", "film": "Li", "fit": 1}, "method": "One abrupt interface between two stoichiometric slabs in vacuum, at 0 K, with the film strained to the substrate. Indices are on the axes of each space group's standard setting. Each crystal was relaxed beforehand in r²SCAN+rVV10 in VASP. The learned potential PET-MAD ranked its faces and endings, and with D3 chose the arrangement, and but for magnetic metals and some other magnets set the film's thinning and inner displacements and each slab's far face, which DFT holds as they are. r²SCAN+rVV10 in our DFT code (PAW, 480 eV, dipole correction) relaxed up to 6 Å on each side of the interface, and the same atoms of each slab alone, for up to three pairs of endings. The values are those of the pair with the highest work of separation less the cost of its two cuts, which is the potential's less what the bare slabs gain in DFT.", "check_against_measurements": {"summary": "The works were compared with published values for 30 pairs. The 6 pairs of solid elements, whose values rest on estimated surface energies, were 0.27 J/m² off (root mean square), but the 24 of a metal on a carbide, nitride or boride, mostly measured as liquid drops and then raised by 28% (the median by which the solid metals' calculated surface energies exceed their liquids' measured surface tensions), were 1.3 J/m² too high on average, and their differences hardly beat predicting none (1.15 against 1.26 J/m²). The work functions of 41 faces, nearly all of elements, were 0.31 eV off, and 0.11 eV too low on average. Works between other compounds, and the distance, are unchecked. About a fifth of the library was added after this comparison: most of its magnets, ordered alloys and semimetals, every crystal of over 24 atoms, and those with Pr, Nd or a noble gas.", "properties": {"work of separation": {"bar": "missed, with an error in a change of 1.18 J/m², against a bar of 0.45 and 1.44 for predicting no change", "least_change_taken_as_resolved": "1.45 J/m²"}, "contact potential": {"bar": "missed, with an error in a change of 0.41 eV, against a bar of 0.30 and 0.82 for predicting no change", "least_change_taken_as_resolved": "0.45 eV"}}}, "warnings": ["Nothing tests how far the two crystals would react in time, or whether this interface could be grown. Other faces, endings or oxygen contents can give very different values."], "caution": "Some of these results are doubtful; see the notes after them.", "substrate": {"formula": "NiSi2", "space_group": "Fm-3m", "lattice_lengths_A": [5.375, 5.375, 5.375], "face": "(111)", "cells_in_the_ending": 1, "outer_planes_before_relaxing": "Si, Ni at 0.8 Å, Si at 1.6 Å", "on_the_relaxed_bare_face": "each element's outermost atom lies at a depth of 0.0 Å for Si and 0.7 Å for Ni", "bare_work_function_eV": 4.66}, "film": {"formula": "Li", "space_group": "Im-3m", "lattice_lengths_A": [3.474, 3.474, 3.474], "face": "(111)", "cells_in_the_ending": 1, "outer_planes_before_relaxing": "Li, Li at 1.0 Å, Li at 2.0 Å", "note": "The lattice lengths are the unstrained crystal's, and the bare levels the strained film's.", "bare_work_function_eV": 2.89}, "fit": "4 cells of Li(111) on 7 of NiSi₂(111), with [01-1] along [2-31], in 87.6 Å² and 132 atoms; the film is strained by +2.3% and +2.3% in the plane and −0.8% along its normal", "values": {"work_of_separation_J_per_m2": 2.21, "shortest_distance_across_A": 2.43, "contact_potential_eV": -1.77}, "standard_errors": {}, "definitions": {"work_of_separation_J_per_m2": "The energy to part the interface into two relaxed slabs, with the film still strained.", "shortest_distance_across_A": "The shortest distance between an atom of the substrate and one of the film.", "contact_potential_eV": "The film's work function less the substrate's, on the bare faces that join."}, "search": ["the learned potential PET-MAD, with D3's dispersion, relaxed 32 placings, and has a work of separation of 2.46 J/m² for this one", "NiSi₂ ends, before relaxing and in one cell of its face, in Si, Ni at 0.8 Å, Si at 1.6 Å"], "other_endings": [], "bonding": "shortest distance across 2.43 Å (Li–Si, the film's atom first); contacts within 1.17 times their covalent radii and 0.7 Å of both atoms' shortest: Li–Si 32.0 per nm² at 2.43–2.77 Å, Li–Ni 17.1 per nm² at 2.47–2.94 Å", "structure": {"cell_A": [[-1.9, 9.874, 0.0], [-7.601, -6.582, 0.0], [0.0, 0.0, 35.84]], "symbols": "Si Ni Si Si Ni Si Si Ni Si Si Ni Si Si Ni Si Si Ni Si Si Ni Si Si Ni Si Si Ni Si Si Ni Si Si Ni Si Si Ni Si Si Ni Si Si Ni Si Si Ni Si Si Ni Si Si Ni Si Si Ni Si Si Ni Si Si Ni Si Si Ni Si Si Ni Si Si Ni Si Si Ni Si Si Ni Si Si Ni Si Si Ni Si Si Ni Si Li Li Li Li Li Li Li Li Li Li Li Li Li Li Li Li Li Li Li Li Li Li Li Li Li Li Li Li Li Li Li Li Li Li Li Li Li Li Li Li Li Li Li Li Li Li Li Li", "substrate_atoms": 84, "positions_from_the_learned_potential_A": [[-5.7, -1.09, 6.8], [-5.7, -3.29, 7.56], [-3.8, -2.19, 8.28], [-5.7, -3.29, 9.85], [-3.8, -2.19, 10.64], [-5.7, -1.1, 11.39], [-3.79, -2.21, 12.95], [-5.69, -1.12, 13.71], [-5.7, -3.3, 14.5], [-5.68, -1.13, 16.05], [-5.72, -3.36, 16.81], [-3.92, -2.18, 17.65], [-7.6, 2.2, 6.8], [-7.6, 0.0, 7.56], [-5.7, 1.1, 8.28], [-7.6, 0.0, 9.85], [-5.7, 1.1, 10.64], [-7.6, 2.2, 11.39], [-5.7, 1.09, 12.95], [-7.6, 2.21, 13.71], [-7.6, -0.0, 14.38], [-7.58, 2.22, 16.06], [-7.6, -0.0, 16.61], [-5.78, 1.06, 17.53], [-3.8, 2.2, 6.8], [-3.8, 0.0, 7.56], [-1.9, 1.1, 8.28], [-3.8, 0.0, 9.85], [-1.9, 1.1, 10.64], [-3.8, 2.2, 11.39], [-1.9, 1.1, 12.95], [-3.81, 2.19, 13.71], [-3.8, -0.01, 14.48], [-3.79, 2.18, 16.03], [-3.79, -0.0, 16.77], [-1.91, 1.1, 17.64], [-5.7, 5.49, 6.8], [-5.7, 3.3, 7.56], [-3.8, 4.39, 8.28], [-5.7, 3.29, 9.85], [-3.8, 4.39, 10.64], [-5.7, 5.49, 11.39], [-3.81, 4.38, 12.95], [-5.7, 5.48, 13.73], [-5.69, 3.3, 14.5], [-5.7, 5.48, 16.1], [-5.64, 3.3, 16.81], [-3.73, 4.48, 17.64], [-7.6, -4.38, 6.8], [-0.0, 0.0, 7.56], [-7.6, 4.39, 8.28], [-0.0, 0.0, 9.85], [-7.6, 4.39, 10.64], [-7.6, -4.39, 11.39], [-7.6, 4.4, 12.95], [-7.6, -4.39, 13.71], [-7.6, -6.58, 14.48], [-7.61, -4.39, 16.03], [-0.01, 0.0, 16.78], [-7.57, 4.27, 17.64], [-1.9, 5.49, 6.8], [-1.9, 3.3, 7.56], [-7.6, -2.19, 8.28], [-1.9, 3.29, 9.85], [-7.6, -2.19, 10.64], [-1.9, 5.49, 11.39], [-7.61, -2.19, 12.95], [-1.92, 5.48, 13.71], [-1.91, 3.29, 14.48], [-1.93, 5.49, 16.05], [-1.9, 3.28, 16.77], [-7.59, -2.12, 17.52], [-1.9, -1.09, 6.8], [-3.8, 6.59, 7.56], [-1.9, 7.68, 8.28], [-3.8, 6.58, 9.85], [-1.9, 7.68, 10.64], [-1.9, -1.1, 11.39], [-1.9, 7.68, 12.95], [-1.89, -1.1, 13.71], [-3.81, 6.59, 14.5], [-1.9, -1.09, 16.03], [-3.83, 6.63, 16.82], [-1.82, 7.62, 17.55], [-3.04, 6.11, 29.04], [-5.89, 5.56, 27.77], [-3.99, 3.36, 27.12], [-3.04, 6.11, 26.08], [-5.89, 5.56, 24.96], [-3.99, 3.36, 24.1], [-2.98, 6.03, 22.95], [-5.83, 5.52, 22.19], [-3.88, 3.66, 21.2], [-3.05, 6.36, 19.56], [-5.71, 5.46, 19.01], [-3.87, 2.27, 18.63], [-5.89, -2.11, 29.04], [-1.14, 3.92, 27.77], [-6.84, -4.86, 27.12], [-5.89, -2.12, 26.08], [-1.14, 3.91, 24.96], [-6.84, -4.87, 24.1], [-5.81, -2.0, 22.86], [-0.88, 3.73, 22.03], [-6.46, -5.03, 21.21], [-5.91, -2.51, 19.56], [-1.72, 3.89, 19.32], [-7.53, -4.38, 18.63], [-2.09, 1.18, 29.04], [-4.94, 0.63, 27.77], [-3.04, -1.57, 27.12], [-2.09, 1.17, 26.08], [-4.94, 0.62, 24.96], [-3.04, -1.58, 24.1], [-2.15, 1.2, 23.18], [-4.9, 0.81, 21.95], [-3.17, -1.84, 21.18], [-1.95, 1.12, 20.45], [-4.41, -0.13, 19.31], [-1.93, -1.17, 18.63], [-6.84, 2.82, 29.04], [-2.09, 8.85, 27.77], [-7.79, 0.07, 27.12], [-6.84, 2.82, 26.08], [-2.09, 8.85, 24.96], [-7.79, 0.06, 24.1], [-6.89, 2.77, 22.9], [-2.33, 8.85, 22.07], [-7.98, 0.14, 21.53], [-6.32, 2.72, 19.57], [-9.07, 2.8, 19.35], [-7.55, -0.04, 19.08]], "relaxed_positions_A": [[-5.7, -1.09, 6.8], [-5.7, -3.29, 7.56], [-3.8, -2.19, 8.28], [-5.7, -3.29, 9.85], [-3.8, -2.19, 10.64], [-5.7, -1.1, 11.39], [-3.8, -2.22, 12.95], [-5.69, -1.13, 13.71], [-5.7, -3.33, 14.53], [-5.68, -1.15, 16.07], [-5.71, -3.37, 16.82], [-3.89, -2.21, 17.64], [-7.6, 2.2, 6.8], [-7.6, 0.0, 7.56], [-5.7, 1.1, 8.28], [-7.6, 0.0, 9.85], [-5.7, 1.1, 10.64], [-7.6, 2.2, 11.39], [-5.7, 1.08, 12.96], [-7.6, 2.2, 13.72], [-7.6, -0.02, 14.43], [-7.58, 2.19, 16.07], [-7.59, -0.03, 16.65], [-5.75, 1.05, 17.55], [-3.8, 2.2, 6.8], [-3.8, 0.0, 7.56], [-1.9, 1.1, 8.28], [-3.8, 0.0, 9.85], [-1.9, 1.1, 10.64], [-3.8, 2.2, 11.39], [-1.9, 1.08, 12.95], [-3.8, 2.17, 13.71], [-3.8, -0.03, 14.51], [-3.79, 2.16, 16.04], [-3.79, -0.02, 16.78], [-1.89, 1.07, 17.64], [-5.7, 5.49, 6.8], [-5.7, 3.3, 7.56], [-3.8, 4.39, 8.28], [-5.7, 3.29, 9.85], [-3.8, 4.39, 10.64], [-5.7, 5.49, 11.39], [-3.81, 4.37, 12.95], [-5.7, 5.47, 13.73], [-5.69, 3.28, 14.53], [-5.7, 5.46, 16.09], [-5.64, 3.28, 16.82], [-3.73, 4.45, 17.65], [-7.6, -4.38, 6.8], [-0.0, 0.0, 7.56], [-7.6, 4.39, 8.28], [-0.0, 0.0, 9.85], [-7.6, 4.39, 10.64], [-7.6, -4.39, 11.39], [-7.6, 4.39, 12.95], [-7.61, -4.4, 13.72], [-7.6, -6.6, 14.52], [-7.61, -4.42, 16.05], [-0.0, -0.03, 16.8], [-7.55, 4.26, 17.63], [-1.9, 5.49, 6.8], [-1.9, 3.3, 7.56], [-7.6, -2.19, 8.28], [-1.9, 3.29, 9.85], [-7.6, -2.19, 10.64], [-1.9, 5.49, 11.39], [-7.61, -2.21, 12.96], [-1.93, 5.46, 13.72], [-1.91, 3.27, 14.51], [-1.93, 5.46, 16.07], [-1.9, 3.26, 16.79], [-7.58, -2.16, 17.54], [-1.9, -1.09, 6.8], [-3.8, 6.59, 7.56], [-1.9, 7.68, 8.28], [-3.8, 6.58, 9.85], [-1.9, 7.68, 10.64], [-1.9, -1.1, 11.39], [-1.9, 7.67, 12.96], [-1.9, -1.11, 13.71], [-3.81, 6.57, 14.53], [-1.9, -1.12, 16.04], [-3.83, 6.6, 16.83], [-1.82, 7.6, 17.57], [-3.05, 6.12, 29.24], [-5.91, 5.57, 27.97], [-4.0, 3.37, 27.32], [-3.05, 6.11, 26.28], [-5.9, 5.56, 25.16], [-4.0, 3.36, 24.3], [-2.98, 6.03, 23.09], [-5.83, 5.5, 22.29], [-3.85, 3.66, 21.31], [-3.08, 6.34, 19.61], [-5.72, 5.47, 19.02], [-3.82, 2.25, 18.67], [-5.9, -2.11, 29.24], [-1.16, 3.92, 27.97], [-6.85, -4.86, 27.32], [-5.9, -2.12, 26.28], [-1.15, 3.92, 25.16], [-6.85, -4.87, 24.3], [-5.82, -2.0, 22.98], [-0.87, 3.74, 22.1], [-6.47, -5.07, 21.35], [-5.9, -2.54, 19.6], [-1.72, 3.9, 19.33], [-7.52, -4.42, 18.67], [-2.1, 1.18, 29.24], [-4.96, 0.63, 27.97], [-3.05, -1.57, 27.32], [-2.1, 1.18, 26.28], [-4.95, 0.62, 25.16], [-3.05, -1.58, 24.3], [-2.17, 1.2, 23.25], [-4.94, 0.82, 21.97], [-3.2, -1.82, 21.3], [-1.92, 1.09, 20.49], [-4.39, -0.18, 19.32], [-1.92, -1.18, 18.67], [-6.85, 2.83, 29.24], [-2.11, 8.86, 27.97], [-7.8, 0.08, 27.32], [-6.85, 2.82, 26.28], [-2.1, 8.85, 25.16], [-7.8, 0.07, 24.3], [-6.89, 2.76, 23.07], [-2.33, 8.84, 22.17], [-8.0, 0.16, 21.61], [-6.28, 2.75, 19.58], [-9.04, 2.8, 19.38], [-7.54, -0.06, 19.11]], "largest_force_eV_per_A": 0.02}, "notes_on_the_results": {"warnings": ["The joined cell has rearranged, moving an atom of Li in Li by 1.2 Å, and another search could end elsewhere."]}, "run_times": ["structure search with the learned potential PET-MAD and D3 (132 atoms): 260 s on 16 vCPUs (AMD EPYC).", "r²SCAN+rVV10 relaxation of a slab in our DFT code, 2 runs (84 to 132 atoms): 76 to 163 s each on 16 vCPUs (AMD EPYC).", "r²SCAN+rVV10 single point of a slab in our DFT code, 2 runs (84 to 132 atoms): 61 to 160 s each on 16 vCPUs (AMD EPYC).", "r²SCAN+rVV10 relaxation of a slab in our DFT code (48 atoms): 36 s on 16 vCPUs (AMD EPYC).", "r²SCAN+rVV10 single point of a slab in our DFT code (48 atoms): 41 s on 16 vCPUs (AMD EPYC)."]}